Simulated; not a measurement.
{"formula": "Li5TaO5", "space_group": "C2/m", "property": "point defect", "of": {"defect": "interstitial Ta"}, "method": {"name": "r²SCAN supercell at one k-point, searched from several starting structures in PBEsol, corrected for its size, and set against HSE06's band edges", "program": "VASP 6.6.1, with our DFT code for the band edges and the permittivity, and pydefect 0.10.1 for the correction", "known_error": "This sort of defect wasn't checked systematically, but donors' levels deeper than 0.1 eV were 0.4 eV from measured ones on average, and anion vacancies' 0.6 eV; formation energies were 0.5 eV off for Schottky and Frenkel pairs, nearly all in halides, and a like calculation of neutral oxygen vacancies was 0.8 eV off."}, "notes": ["Charges from +5 to +1 were calculated, in a supercell of 88 atoms whose images lie 9.7 Å apart. There, at one mean-value k-point, away from Γ, VASP relaxed 17 defect structures with PBEsol, and then, with r²SCAN, the best at each charge that the defect held. A relaxation stops, often at its first step in the second functional, once it is predicted to gain under 4 meV more in the first or 8 meV in the second, and that gain is counted. One that runs out of steps may have up to 50 meV left. The size correction (after Kumagai and Oba) uses a static permittivity of 12 to 33 by axis.", "The remaining notes are on the crystal's structure and ground state.", "In a wide-gap oxide of Ti, V, Nb, Ta, Mo or W, the gap in r²SCAN is typically 0 to 15% below the measured edge of absorption, by our tests."], "caution": "Some of these results are doubtful; see the notes after them.", "structure": {"cell": {"a": 9.709, "b": 3.993, "c": 5.794, "beta": 108.64}, "sites": [["Li", "2a", 0, 0, 0], ["Li", "4i", 0.2856, 0, 0.1535], ["Li", "4i", 0.3081, 0, 0.6393], ["Ta", "2c", 0, 0, 0.5], ["O", "2d", 0, 0.5, 0.5], ["O", "4i", 0.1459, 0, 0.3265], ["O", "4i", 0.1569, 0, 0.8177]], "relaxed_in": "r²SCAN", "starting_structure": "a calculated one from the Materials Project"}, "values": {"host_band_gap_eV": 5.37, "stable_charges": [5, 4, 3, 2, 1], "further_charges_may_be_stable": true, "transition_levels": [{"charges": "+5/+4", "above_valence_band_eV": 1.46, "below_conduction_band_eV": 3.9}, {"charges": "+4/+3", "above_valence_band_eV": 3.5, "below_conduction_band_eV": 1.86}, {"charges": "+3/+2", "above_valence_band_eV": 4.25, "below_conduction_band_eV": 1.11}, {"charges": "+2/+1", "above_valence_band_eV": null, "below_conduction_band_eV": null}], "formation_energy_with_fermi_level_at_valence_band_top_eV": {"+5": -12.17, "+4": -10.71, "+3": -7.2, "+2": -2.95, "+1": null}, "formation_energy_with_fermi_level_in_mid_gap_eV": 0.02, "growth_for_these_energies": {"favours_the_defect": "most", "chemical_potentials_from_elements_at_0_K_eV": {"Ta": 0.0}, "in_equilibrium_with": ["elemental Ta"]}, "opposite_growth": {"chemical_potentials_from_elements_at_0_K_eV": {"Ta": -10.21}, "in_equilibrium_with": ["O₂ gas at 1000 K and 1 bar", "solid Li₂O from the Materials Project", "solid Li₈Ta₂O₉ (structure by analogy)"], "adds_to_formation_energy_eV": 10.21}, "unpaired_electrons": {"+5": 0, "+4": 1, "+3": 0, "+2": 1}, "capture_of_a_carrier": {"charge_before": 3, "captures": "hole", "zero_phonon_line_eV": 3.5, "relaxation_energy_eV": 1.45, "mean_phonon_energy_meV": 55, "huang_rhys_factor": 26.1, "classical_barrier_to_nonradiative_capture_eV": 0.73, "emission_peak_if_radiative_eV": 2.06, "emission_width_at_300_K_eV": 0.75}}, "ground_state": {"method": "r²SCAN", "program": "our DFT code", "energy_above_hull_meV_per_atom": 4, "magnetic_order": "none"}, "notes_on_the_results": {"notes": ["Aligned by the mean electrostatic potential, HSE06's valence-band top lies 0.76 eV below r²SCAN's, and its conduction-band bottom 0.30 eV above r²SCAN's, whose gap is 4.31 eV with the supercell's settings. These values leave out spin–orbit coupling, which narrows the ground state's gap by 0.05 eV. Unless it is said below, a deep level stays put while those edges move, so its depth changes by that edge's shift.", "The level (+2/+1) isn't given: a further electron may well be held like the one before it, but this method can't show how deeply. It isn't known whether the defect can turn negative.", "At a charge of +3, it has 4 O at 1.89 to 2.10 Å, and one Li atom has moved 3.5 Å away from it. At a charge of +2, with one unpaired electron and 68% of the atoms' spin on three Ta, it has 5 O at 1.96 to 2.39 Å, and one Li atom has moved 3.6 Å away from it. At a charge of +4, with one unpaired electron and 45% of the atoms' spin on one Ta, it has 5 O at 1.88 to 2.11 Å, and one Li atom has moved 3.5 Å away from it. At a charge of +5, it has 6 O at 1.91 to 2.22 Å, and one Li atom has moved 2.8 Å away from it.", "These energies put the crystal 4 meV per atom above its competing phases of other formulas, which is within the functional's error, so it is taken as level with them, which narrows the chemical potentials' range or fixes them.", "At a charge of +3 the defect can capture a hole from the valence-band top, which frees 3.50 eV. The atoms then move, by 3.7 amu^½ Å in mass-weighted distance, and give 1.45 eV to phonons, so the emission peaks at 2.06 eV. Of that relaxation, 0.44 eV is the correction for the cell's size, mostly for the ions' polarisation beyond it. The motion and its forces are only those within the cell. By the forces that set off that motion, the phonons' mean energy is 55 meV, and so the Huang–Rhys factor is 26. That makes the band 0.67 eV wide at half its height in the cold, and 0.75 eV at 300 K. The two states' parabolas cross 0.73 eV up, which is the classical barrier to capture without light. Any error in HSE06's gap passes into these energies. Stiff modes rule the phonons' mean energy, so the Huang–Rhys factor is a lower bound. This isn't the light of a transition within Ta's own d or f shells, which wasn't calculated. The hole is taken from its band's edge, though by this method it first traps itself in this crystal, by 0.81 eV, which would lower the zero-phonon line by as much. In our tests in GaN, this method's emission peaks were 0.15 to 0.9 eV too low.", "Where Ta has a partly filled d or f shell, its levels are less sure, since r²SCAN misplaces such a shell. At a charge of +5 the correction for the cell's size is 3.7 eV. It takes the charge as a point, and hasn't been tested here at so high a charge, so what rests on that state is less sure than usual.", "These further numbers aren't settled. By r²SCAN's own states, at +5, +4, +3, +2 and +1, (+2/+1) lies 0.09 eV inside the conduction band.", "Whether a charge more negative than +1 is stable isn't known, since that turns on an energy that this method can't give.", "These numbers aren't settled, and are only for information. With the Fermi level at the valence-band top, the formation energy came out at 2.26 eV or less at a charge of +1 and 7.58 eV or less at 0. A bound isn't a run's energy, but that of the next charge with a weakly bound carrier added.", "O₂ is taken as no richer than at 1000 K and 1 bar, and all else is at 0 K. With the Fermi level less than 2.68 eV above the valence-band top its energy is below zero, so it would form until it had pushed the Fermi level back.", "The size correction reaches 3.7 eV, so the energy at a charge of +5, +4 and +3 is less sure. Each charge's spin was chosen at a k-point that splits degenerate levels, and in PBEsol unless another came close there, so a higher one may be the true one. Only its likeliest places were calculated, so a lower one may have been missed. At a charge of +3, +2, +4 and +5 it has pushed one Li so far that it may have taken that atom's site, and left that atom as the interstitial. The two may then cost less apart. Only the nearest neighbours are listed, so longer bonds may be left out. In such a compound of Ta, HSE06's gap may be too wide as well as too narrow, and the levels' depths err with it. The edges' error also passes into the formation energies of charged states, and of those with a shallow or localised carrier.", "The remaining notes are on the crystal's structure and ground state.", "Learned potentials relaxed some other structures of this formula and put them higher, and DFT didn't calculate them, so one may still be lower."]}, "run_times": {"this_property": ["Our DFT code, r²SCAN single point (11 atoms, 100 k-points): 6 s on 4 vCPUs (AMD EPYC).", "Our DFT code, HSE06 single point with band energies (11 atoms, 50 k-points, bands at 5 k-points): 25 s on 16 vCPUs (AMD EPYC).", "Our DFT code, r²SCAN single point with band energies (11 atoms, 240 k-points, bands at 4 k-points): 8 s on 4 vCPUs (AMD EPYC).", "Our DFT code, r²SCAN DFPT Γ-point phonons, permittivity and Born charges with their ground state (11 atoms, 100 k-points, further k-points of its own for the field's response): 19 s on 16 vCPUs (AMD EPYC).", "pydefect, finite-size charge corrections, 27 runs: 2 to 4 s each on 4 vCPUs, summing to 74 s.", "Its runs, timed or not, include those on the perfect crystal, and any on an element, but not those behind its hull of competing phases."]}}